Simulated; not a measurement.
{"formula": "Bi2CdIrO8", "space_group": "Cmmm", "property": "magnetic ground state among collinear orders", "method": {"name": "r²SCAN", "program": "The DFT code, and the DFT code for spin–orbit coupling, in r²SCAN's locally collinear form", "known_error": "On oxides and halides that come out as metals without a U in our tests, it told rightly whether a magnet has a net moment or is an antiferromagnet in 25 of 44, and gave moments to 32 of 38 that have no magnetic order. Its competing phases and elements may have used any of our builds. Put on one zero, their energies agreed within 0.13 meV per atom in nine of ten, but about one magnetic run in fifty ended in another state."}, "notes": ["The moments are spins alone, and a site's is that within a sphere whose radius is about 0.4 of its atom's shortest bond. That holds only a third to three quarters of a 4d or 5d ion's spin.", "A label such as O2 counts that element's sites, in the structure's order.", "The values with spin–orbit coupling rest on a further run, with no atom moved and the spins started along c. All the others leave it out.", "Without a U, r²SCAN can turn an insulating oxide or halide with moments into a metal.", "The magnetic orders were compared without spin–orbit coupling, which is strong on Ir, and can change which is lowest.", "r²SCAN can give a metal moments that are too large, or that the real one lacks, and can choose the wrong order."], "caution": "Some of these results are doubtful; see the notes after them.", "structure": {"cell": {"a": 6.809, "b": 6.857, "c": 6.872}, "sites": [["Bi", "4k", 0, 0, 0.2508], ["Cd", "2b", 0.5, 0, 0], ["Ir", "2c", 0.5, 0, 0.5], ["O", "4i", 0, 0.187, 0], ["O", "4j", 0, 0.2183, 0.5], ["O", "8o", 0.3141, 0, 0.2819]], "relaxed_in": "r²SCAN", "starting_structure": "a calculated one from the Alexandria database"}, "values": {"magnetic_order": "antiferromagnetic", "kind_of_order_is_decided_in_this_method": true, "net_moment_μB_per_formula_unit": 0.0, "site_moments_μB": {"Ir": [0.62, -0.62], "O2": [0.1, -0.1], "O3": [0.08, -0.08]}, "with_spin_orbit": {"sizes_of_spin_moments_μB": {"Ir": 0.53}}, "without_it_on_the_same_k_points": {"sizes_of_spin_moments_μB": {"Ir": 0.62}}, "list_of_orders": [{"order": "the ground state's order (spins opposed in all of the Ir–Ir pairs at 4.82 Å and none at 6.87 Å)", "energy_meV_per_magnetic_atom": -19.3}, {"order": "spins opposed in all of the Ir–Ir pairs at 4.82 Å and all at 6.87 Å", "energy_meV_per_magnetic_atom": -12.6}, {"order": "spins opposed in half of the Ir–Ir pairs at 4.82 Å and none at 6.87 Å", "energy_meV_per_magnetic_atom": -10.7}, {"order": "spins opposed in half of the Ir–Ir pairs at 4.82 Å and all at 6.87 Å", "energy_meV_per_magnetic_atom": -6.5}, {"order": "parallel spins", "energy_meV_per_magnetic_atom": 0}]}, "ground_state": {"method": "r²SCAN", "program": "The DFT code, and the DFT code for spin–orbit coupling, in r²SCAN's locally collinear form", "energy_above_hull_meV_per_atom": 78}, "notes_on_the_results": {"notes": ["By their coarse meshes of k-points, the list's energies can be several meV off.", "The crystal's relaxation began in space group P2/m with 12 atoms in the primitive cell, and ended within 0.03 Å of the higher symmetry of space group Cmmm.", "Spins are opposed in all of the Ir–Ir pairs at 4.83 Å and in none at 6.81 Å. The spins form alternating (010) layers, 3.4 Å apart.", "This is the lowest state found from seven collinear starts. The list's distances and energies, per Ir, are from rougher runs with fewer k-points, on the structure relaxed from parallel spins. With the two compared states relaxed and with the full k-points, this state lies 21 meV per Ir below parallel spins. The list leaves out further states, from −4.9 up.", "With spin–orbit coupling, Ir's spin density can point many ways within each atom, and r²SCAN has no unique form for that. The run with it takes the locally collinear form, which follows the spin's direction at each point. The gap and Ir's spin can depend strongly on that choice, and on the code. The projected form, which is the DFT code's default and takes only the spin along one axis, tends to give narrower gaps, and the multicollinear form wider ones. None is known to be the most accurate.", "The integral of the spin density's size, whatever its direction, is 1.42 μB per formula unit with the coupling and 1.60 without it."]}}